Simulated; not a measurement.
{"formula": "Y3Au2Zn2Si4", "space_group": "Immm", "property": "electric field gradients and quadrupole couplings", "method": {"name": "r²SCAN", "program": "dft", "known_error": "These runs use's own PAW data, which differ from the ground state's."}, "notes": ["The gradients are for atoms at rest. Vzz is the tensor's principal value of largest size. A coupling is the size of eQVzz/h, for the isotope's tabulated quadrupole moment Q (Stone, IAEA, INDC(NDS)-0833, 2021). A site's number counts its element's sites in the structure's order.", "Spin–orbit coupling is left out, which can move the gradients at and beside Au. In our tests it moved some heavy elements' by next to nothing, and Bi's in Bi₂Se₃ by over half."], "caution": "Some of these results are doubtful; see the notes after them.", "structure": {"cell": {"a": 4.046, "b": 4.178, "c": 24.838}, "sites": [["Y", "2a", 0, 0, 0], ["Y", "4j", 0.5, 0, 0.3539], ["Au", "4j", 0.5, 0, 0.0951], ["Zn", "4i", 0, 0, 0.2509], ["Si", "4i", 0, 0, 0.4531], ["Si", "4j", 0.5, 0, 0.1918]], "relaxed_in": "r²SCAN", "starting_structure": "a calculated one from the Open Quantum Materials Database"}, "values": {"sites": {"Y1": {"Vzz_1e21_V_per_m2": -2.9, "asymmetry": 0.97}, "Y2": {"Vzz_1e21_V_per_m2": 3.04, "asymmetry": 0.55}, "Au": {"Vzz_1e21_V_per_m2": 15.8, "asymmetry": 0.3, "Vzz_axis": "along a", "isotope": "197Au", "quadrupole_coupling_size_MHz": 208, "highest_NQR_line_MHz": 106}, "Zn": {"Vzz_1e21_V_per_m2": -3.68, "asymmetry": 0.19, "isotope": "67Zn", "quadrupole_coupling_size_MHz": 10.8, "highest_NQR_line_MHz": 3.23}, "Si1": {"Vzz_1e21_V_per_m2": 0.93, "asymmetry": 0.84}, "Si2": {"Vzz_1e21_V_per_m2": -0.59, "asymmetry": 0.9}}}, "ground_state": {"method": "r²SCAN", "program": "dft", "energy_above_hull_meV_per_atom": 7, "magnetic_order": "none"}, "notes_on_the_results": {"notes": ["By Löwdin's projections in the DFT code, Au's d orbitals hold 9.51 electrons, and dxy + dx²−y² − (dxz + dyz)/2 − dz² is −0.09, with z along the axis of Vzz. These counts move charge from anions to cations, so they compare only between sites with like neighbours, and to about 0.03 electron. A positive imbalance makes Vzz more positive, but uneven p orbitals, which aren't counted, often outweigh it.", "The gradient at Au is less sure than the known error says. Those of linear gold(I) were 11 to 38% too small, and those of square-planar gold(III) up to 1.9 mm/s off, most of all where the measured one is near zero.", "At Y1, Y2, Zn, Si1 and Si2, a coarser mesh of k-points may change the gradient by up to a quarter, or by 0.04 × 10²¹ V/m² where it is small.", "Where the asymmetry is near 1, Vzz's sign and axis say little."]}, "run_times": {"this_property": ["r²SCAN single point with electric field gradients (11 atoms, 960 k-points): 2.0 min on 4 vCPUs (Intel Xeon).", "r²SCAN single point with electric field gradients on a coarser k-mesh as a check (11 atoms, 384 k-points): 31 s on 4 vCPUs (Intel Xeon).", "r²SCAN single point (11 atoms, 384 k-points): 30 s on 4 vCPUs (AMD EPYC).", "Together these used 12 vCPU-minutes."]}}